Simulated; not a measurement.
{"material": "I4/mcm Zr₂Si(001) on Fm-3m Fe₃Al(100)", "family": "joints between two conductors", "design": {"substrate": "Fe3Al", "film": "Zr2Si", "fit": 1}, "method": "One abrupt interface between two stoichiometric slabs in vacuum, at 0 K, with the film strained to the substrate. Indices are on the axes of each space group's standard setting. Each crystal was relaxed beforehand in r²SCAN+rVV10 in VASP. The learned potential PET-MAD ranked its faces and endings, and with D3 chose the arrangement, and but for magnetic metals and some other magnets set the film's thinning and inner displacements and each slab's far face, which DFT holds as they are. r²SCAN+rVV10 in our DFT code (PAW, 480 eV, dipole correction) relaxed up to 6 Å on each side of the interface, and the same atoms of each slab alone, for up to three pairs of endings. The values are those of the pair with the highest work of separation less the cost of its two cuts, which is the potential's less what the bare slabs gain in DFT.", "check_against_measurements": {"summary": "The works were compared with published values for 30 pairs. The 6 pairs of solid elements, whose values rest on estimated surface energies, were 0.27 J/m² off (root mean square), but the 24 of a metal on a carbide, nitride or boride, mostly measured as liquid drops and then raised by 28% (the median by which the solid metals' calculated surface energies exceed their liquids' measured surface tensions), were 1.3 J/m² too high on average, and their differences hardly beat predicting none (1.15 against 1.26 J/m²). The work functions of 41 faces, nearly all of elements, were 0.31 eV off, and 0.11 eV too low on average. Works between other compounds, and the distance, are unchecked. About a fifth of the library was added after this comparison: most of its magnets, ordered alloys and semimetals, every crystal of over 24 atoms, and those with Pr, Nd or a noble gas.", "properties": {"work of separation": {"bar": "missed, with an error in a change of 1.18 J/m², against a bar of 0.45 and 1.44 for predicting no change", "least_change_taken_as_resolved": "1.45 J/m²"}, "contact potential": {"bar": "missed, with an error in a change of 0.41 eV, against a bar of 0.30 and 0.82 for predicting no change", "least_change_taken_as_resolved": "0.45 eV"}}}, "warnings": ["r²SCAN often makes a magnetic metal's moments too large, as it may Fe₃Al's.", "Nothing tests how far the two crystals would react in time, or whether this interface could be grown. Other faces, endings or oxygen contents can give very different values."], "substrate": {"formula": "Fe3Al", "space_group": "Fm-3m", "lattice_lengths_A": [5.755, 5.755, 5.755], "face": "(100)", "cells_in_the_ending": 1, "outer_planes_before_relaxing": "Fe₂, FeAl at 1.4 Å, Fe₂ at 2.9 Å", "on_the_relaxed_bare_face": "each element's outermost atom lies at a depth of 0.0 Å for Fe and 1.5 Å for Al", "bare_work_function_eV": 4.08}, "film": {"formula": "Zr2Si", "space_group": "I4/mcm", "lattice_lengths_A": [6.619, 6.619, 5.284], "face": "(001)", "cells_in_the_ending": 1, "outer_planes_before_relaxing": "Si, Zr₄ at 1.3 Å, Si₂ at 2.6 Å (the cut goes through a plane of Si₂, and leaves it partly filled, with Si)", "on_the_relaxed_bare_face": "each element's outermost atom lies at a depth of 0.0 Å for Si and 1.2 Å for Zr", "note": "The lattice lengths are the unstrained crystal's, and the bare levels the strained film's.", "bare_work_function_eV": 4.38}, "fit": "2 cells of Zr₂Si(001) on 5 of Fe₃Al(100), with [1-10] along [01-3], in 82.8 Å² and 140 atoms; the film is strained by −2.8% and −2.8% in the plane and +2.3% along its normal", "values": {"work_of_separation_J_per_m2": 4.62, "shortest_distance_across_A": 2.4, "contact_potential_eV": 0.3}, "standard_errors": {}, "definitions": {"work_of_separation_J_per_m2": "The energy to part the interface into two relaxed slabs, with the film still strained.", "shortest_distance_across_A": "The shortest distance between an atom of the substrate and one of the film.", "contact_potential_eV": "The film's work function less the substrate's, on the bare faces that join."}, "search": ["the learned potential PET-MAD, with D3's dispersion, relaxed 96 placings of 6 pairs of endings, and has a work of separation of 5.89 J/m² for this one", "Fe₃Al ends, before relaxing and in one cell of its face, in Fe₂, FeAl at 1.4 Å, Fe₂ at 2.9 Å", "Zr₂Si ends, before relaxing and in one cell of its face, in Si, Zr₄ at 1.3 Å, Si₂ at 2.6 Å (the cut goes through a plane of Si₂, and leaves it partly filled, with Si)", "the potential has no spin, and was given Cr in place of Fe", "in the search, magnetic Fe₃Al kept its bulk's structure throughout"], "other_endings": ["in the same DFT with Zr₂Si ending in Si₂, Zr₄ at 1.3 Å, Si₂ at 2.6 Å, which ranks 0.56 J/m² behind: contact potential +0.74 eV and work of separation 4.12 J/m², with a bare work function of 4.82 eV for Zr₂Si and Si–Fe nearest across (its joined cell's furthest atom, of Si, moved 1.79 Å; less sure, for a rearranged joined cell)", "in the same DFT with Zr₂Si ending in Zr₄, Si₂ at 1.3 Å, Zr₄ at 2.6 Å, which ranks 0.61 J/m² behind: contact potential +0.14 eV and work of separation 4.07 J/m², with a bare work function of 4.22 eV for Zr₂Si and Zr–Fe nearest across (its joined cell's furthest atom, of Fe, moved 0.47 Å)"], "bonding": "shortest distance across 2.40 Å (Si–Fe, the film's atom first); contacts within 1.17 times their covalent radii and 0.7 Å of both atoms' shortest: Si–Fe 10.9 per nm² at 2.40–2.46 Å, Si–Al 1.2 per nm² at 2.60 Å, Zr–Fe 37.4 per nm² at 2.76–3.10 Å", "magnetism": ["bulk Fe₃Al is ferromagnetic, with 2.6 µB on Fe and 7.3 µB for each formula unit, which came lowest from 10 collinear starts in VASP's r²SCAN before it was relaxed, by 131 meV for each magnetic atom; longer and non-collinear orders weren't tried, and the real crystal's may differ", "in our DFT code's spheres, which differ from VASP's, its magnetic atoms nearest the interface have 2.6 to 3.0 µB on Fe, against 3.1 µB on Fe at the bare face; inside the slab they have 2.6 µB on Fe", "with spins started as in the bulk, the joined cell has 146.8 µB, and its parts 155.0"], "moments_of_the_structures_atoms_bohr_magnetons": [3.0, -0.1, 2.54, 2.54, 2.61, -0.11, 2.64, 2.62, 2.63, -0.11, 2.62, 2.61, 2.69, -0.11, 2.63, 2.64, 3.0, -0.1, 2.54, 2.54, 2.61, -0.11, 2.63, 2.63, 2.63, -0.11, 2.61, 2.63, 2.69, -0.12, 2.62, 2.64, 3.0, -0.1, 2.53, 2.54, 2.61, -0.11, 2.62, 2.64, 2.63, -0.11, 2.53, 2.64, 2.69, -0.11, 2.61, 2.99, 3.0, -0.1, 2.54, 2.53, 2.61, -0.11, 2.63, 2.63, 2.63, -0.11, 2.63, 2.53, 2.7, -0.11, 2.99, 2.62, 3.0, -0.09, 2.54, 2.54, 2.61, -0.11, 2.62, 2.62, 2.63, -0.11, 2.64, 2.61, 2.69, -0.11, 2.66, 2.61, 0.03, -0.1, -0.1, -0.11, -0.11, 0.01, 0.0, 0.01, 0.01, 0.01, 0.01, -0.0, -0.0, -0.01, -0.01, -0.01, -0.02, 0.0, 0.0, 0.02, 0.01, 0.02, 0.02, -0.01, 0.0, -0.1, -0.09, -0.12, -0.14, -0.06, 0.03, -0.11, -0.11, -0.1, -0.1, 0.01, 0.0, 0.01, 0.01, 0.01, 0.01, -0.0, -0.0, -0.01, -0.01, -0.01, -0.01, 0.0, 0.0, 0.02, 0.02, 0.01, 0.01, -0.02, 0.0, -0.12, -0.13, -0.1, -0.09, -0.03], "structure": {"cell_A": [[4.069, 8.138, 0.0], [-8.138, 4.069, 0.0], [0.0, 0.0, 38.4]], "symbols": "Fe Al Fe Fe Fe Al Fe Fe Fe Al Fe Fe Fe Al Fe Fe Fe Al Fe Fe Fe Al Fe Fe Fe Al Fe Fe Fe Al Fe Fe Fe Al Fe Fe Fe Al Fe Fe Fe Al Fe Fe Fe Al Fe Fe Fe Al Fe Fe Fe Al Fe Fe Fe Al Fe Fe Fe Al Fe Fe Fe Al Fe Fe Fe Al Fe Fe Fe Al Fe Fe Fe Al Fe Fe Si Zr Zr Zr Zr Si Si Zr Zr Zr Zr Si Si Zr Zr Zr Zr Si Si Zr Zr Zr Zr Si Si Zr Zr Zr Zr Si Si Zr Zr Zr Zr Si Si Zr Zr Zr Zr Si Si Zr Zr Zr Zr Si Si Zr Zr Zr Zr Si Si Zr Zr Zr Zr Si", "substrate_atoms": 80, "positions_from_the_learned_potential_A": [[-4.07, 4.07, 7.13], [-2.03, 6.1, 7.13], [-2.03, 4.07, 8.57], [-4.07, 6.1, 8.57], [-2.03, 6.1, 10.01], [-4.07, 4.07, 10.01], [-4.07, 6.1, 11.45], [-2.03, 4.07, 11.45], [-4.07, 4.07, 12.89], [-2.03, 6.1, 12.89], [-2.03, 4.07, 14.33], [-4.07, 6.1, 14.33], [-2.03, 6.1, 15.76], [-4.07, 4.07, 15.76], [-4.07, 6.1, 17.2], [-2.03, 4.07, 17.2], [-4.07, 8.14, 7.13], [-2.03, 10.17, 7.13], [-2.03, 8.14, 8.57], [-4.07, 10.17, 8.57], [-2.03, 10.17, 10.01], [-4.07, 8.14, 10.01], [-4.07, 10.17, 11.45], [-2.03, 8.14, 11.45], [-4.07, 8.14, 12.89], [-2.03, 10.17, 12.89], [-2.03, 8.14, 14.33], [-4.07, 10.17, 14.33], [-2.03, 10.17, 15.76], [-4.07, 8.14, 15.76], [-4.07, 10.17, 17.2], [-2.03, 8.14, 17.2], [0.0, 0.0, 7.13], [-6.1, 6.1, 7.13], [-6.1, 4.07, 8.57], [-0.0, 2.03, 8.57], [-6.1, 6.1, 10.01], [-8.14, 4.07, 10.01], [-0.0, 2.03, 11.45], [-6.1, 4.07, 11.45], [0.0, 0.0, 12.89], [-6.1, 6.1, 12.89], [-6.1, 4.07, 14.33], [0.0, 2.03, 14.33], [-6.1, 6.1, 15.76], [0.0, 0.0, 15.76], [-0.0, 2.03, 17.2], [-6.1, 4.07, 17.2], [-0.0, 4.07, 7.13], [2.03, 6.1, 7.13], [-6.1, 8.14, 8.57], [-0.0, 6.1, 8.57], [2.03, 6.1, 10.01], [0.0, 4.07, 10.01], [-0.0, 6.1, 11.45], [-6.1, 8.14, 11.45], [-0.0, 4.07, 12.89], [2.03, 6.1, 12.89], [-6.1, 8.14, 14.33], [0.0, 6.1, 14.33], [2.03, 6.1, 15.76], [-0.0, 4.07, 15.76], [-0.0, 6.1, 17.2], [-6.1, 8.14, 17.2], [-0.0, 8.14, 7.13], [-2.03, 2.03, 7.13], [2.03, 8.14, 8.57], [-0.0, 10.17, 8.57], [-2.03, 2.03, 10.01], [0.0, 8.14, 10.01], [-4.07, 2.03, 11.45], [2.03, 8.14, 11.45], [-0.0, 8.14, 12.89], [-2.03, 2.03, 12.89], [2.03, 8.14, 14.33], [-4.07, 2.03, 14.33], [-2.03, 2.03, 15.76], [-0.0, 8.14, 15.76], [-4.07, 2.03, 17.2], [2.03, 8.14, 17.2], [-2.03, 2.04, 31.27], [-5.82, 6.44, 30.08], [-2.32, 9.84, 30.08], [-3.73, 3.78, 30.09], [-0.34, 0.29, 30.08], [-6.1, 4.07, 28.75], [-2.03, 2.04, 28.79], [-3.81, 10.55, 27.45], [-4.33, 5.73, 27.45], [0.37, 1.77, 27.45], [-4.44, 2.3, 27.45], [-2.04, 2.04, 26.07], [-6.1, 4.07, 26.09], [-5.84, 6.49, 24.74], [-2.3, 9.78, 24.73], [-3.68, 3.81, 24.74], [-0.39, 0.26, 24.74], [-6.1, 4.07, 23.41], [-2.03, 2.03, 23.41], [-3.82, 10.55, 22.07], [-4.31, 5.72, 22.07], [0.38, 1.79, 22.07], [-4.45, 2.28, 22.07], [-2.03, 2.03, 20.75], [-6.1, 4.07, 20.77], [-5.84, 6.34, 19.24], [-2.29, 9.93, 19.24], [-3.81, 3.8, 19.26], [-0.26, 0.27, 19.25], [-2.03, 2.04, 18.33], [-4.06, 8.14, 31.27], [0.29, 8.48, 30.08], [-0.29, 3.73, 30.08], [2.37, 5.82, 30.09], [-2.37, 6.39, 30.08], [0.0, 6.11, 28.75], [-4.07, 8.14, 28.79], [-1.77, 4.44, 27.45], [1.78, 7.77, 27.45], [-1.66, 7.88, 27.45], [1.66, 4.33, 27.45], [-4.07, 8.14, 26.07], [-0.0, 6.1, 26.09], [0.26, 8.53, 24.74], [-0.26, 3.68, 24.73], [2.42, 5.84, 24.74], [-2.42, 6.37, 24.74], [-0.0, 6.1, 23.41], [-4.07, 8.14, 23.42], [-1.79, 4.45, 22.07], [1.79, 7.75, 22.07], [-1.66, 7.89, 22.07], [1.66, 4.32, 22.07], [-4.07, 8.14, 20.74], [0.0, 6.1, 20.77], [0.27, 8.4, 19.26], [-0.27, 3.81, 19.25], [2.28, 5.84, 19.24], [-2.27, 6.37, 19.24], [-4.07, 8.14, 18.35]], "relaxed_positions_A": [[-4.07, 4.07, 7.13], [-2.03, 6.1, 7.13], [-2.03, 4.07, 8.57], [-4.07, 6.1, 8.57], [-2.03, 6.1, 10.01], [-4.07, 4.07, 10.01], [-4.07, 6.1, 11.45], [-2.03, 4.07, 11.45], [-4.07, 4.07, 12.91], [-2.03, 6.1, 12.91], [-2.05, 4.07, 14.36], [-4.06, 6.09, 14.36], [-2.02, 6.13, 15.78], [-4.09, 4.02, 15.8], [-4.08, 5.97, 17.33], [-2.07, 4.3, 17.37], [-4.07, 8.14, 7.13], [-2.03, 10.17, 7.13], [-2.03, 8.14, 8.57], [-4.07, 10.17, 8.57], [-2.03, 10.17, 10.01], [-4.07, 8.14, 10.01], [-4.07, 10.17, 11.45], [-2.03, 8.14, 11.45], [-4.07, 8.14, 12.91], [-2.03, 10.17, 12.91], [-2.03, 8.14, 14.36], [-4.08, 10.19, 14.37], [-2.06, 10.19, 15.77], [-4.07, 8.13, 15.79], [-4.04, 10.28, 17.32], [-1.92, 8.14, 17.32], [0.0, 0.0, 7.13], [-6.1, 6.1, 7.13], [-6.1, 4.07, 8.57], [0.0, 2.03, 8.57], [-6.1, 6.1, 10.01], [-8.14, 4.07, 10.01], [0.0, 2.03, 11.45], [-6.1, 4.07, 11.45], [0.0, 0.0, 12.91], [-6.11, 6.11, 12.91], [-6.11, 4.07, 14.34], [-0.0, 2.05, 14.38], [-6.08, 6.08, 15.79], [0.03, 0.05, 15.84], [0.21, 2.08, 17.37], [-6.07, 4.05, 17.49], [0.0, 4.07, 7.13], [2.03, 6.1, 7.13], [-6.1, 8.14, 8.57], [0.0, 6.1, 8.57], [2.03, 6.1, 10.01], [0.0, 4.07, 10.01], [0.0, 6.1, 11.45], [-6.1, 8.14, 11.45], [-0.0, 4.07, 12.91], [2.03, 6.1, 12.91], [-6.12, 8.13, 14.38], [0.0, 6.11, 14.35], [2.02, 6.08, 15.81], [-0.06, 4.11, 15.82], [-0.04, 6.12, 17.49], [-6.23, 8.12, 17.32], [0.0, 8.14, 7.13], [-2.03, 2.03, 7.13], [2.03, 8.14, 8.57], [0.0, 10.17, 8.57], [-2.03, 2.03, 10.01], [0.0, 8.14, 10.01], [-4.07, 2.03, 11.45], [2.03, 8.14, 11.45], [0.01, 8.13, 12.91], [-2.03, 2.03, 12.9], [2.06, 8.14, 14.38], [-4.06, 2.02, 14.36], [-2.04, 2.04, 15.79], [0.05, 8.12, 15.82], [-4.3, 2.03, 17.37], [2.04, 7.94, 17.37], [-2.03, 2.03, 31.45], [-5.82, 6.44, 30.26], [-2.32, 9.83, 30.26], [-3.73, 3.78, 30.26], [-0.34, 0.29, 30.26], [-6.11, 4.07, 28.93], [-2.04, 2.03, 28.97], [-3.81, 10.54, 27.63], [-4.33, 5.73, 27.63], [0.37, 1.77, 27.63], [-4.45, 2.29, 27.63], [-2.04, 2.03, 26.25], [-6.11, 4.07, 26.27], [-5.84, 6.49, 24.92], [-2.3, 9.78, 24.91], [-3.69, 3.8, 24.92], [-0.39, 0.26, 24.92], [-6.11, 4.07, 23.57], [-2.04, 2.03, 23.59], [-3.83, 10.54, 22.23], [-4.32, 5.73, 22.24], [0.36, 1.79, 22.23], [-4.44, 2.28, 22.23], [-2.04, 2.03, 20.83], [-6.11, 4.07, 20.94], [-5.84, 6.37, 19.48], [-2.3, 9.89, 19.49], [-3.78, 3.79, 19.51], [-0.29, 0.28, 19.47], [-2.04, 2.04, 18.25], [-4.07, 8.14, 31.45], [0.28, 8.47, 30.26], [-0.29, 3.73, 30.26], [2.37, 5.81, 30.26], [-2.37, 6.39, 30.26], [-0.0, 6.1, 28.93], [-4.07, 8.14, 28.97], [-1.78, 4.44, 27.63], [1.77, 7.76, 27.63], [-1.67, 7.88, 27.63], [1.66, 4.33, 27.63], [-4.07, 8.14, 26.25], [-0.0, 6.1, 26.27], [0.26, 8.52, 24.92], [-0.26, 3.68, 24.91], [2.42, 5.84, 24.92], [-2.43, 6.37, 24.92], [-0.0, 6.1, 23.57], [-4.07, 8.14, 23.59], [-1.79, 4.44, 22.23], [1.79, 7.77, 22.23], [-1.66, 7.89, 22.23], [1.66, 4.31, 22.23], [-4.07, 8.14, 20.86], [0.0, 6.1, 20.94], [0.28, 8.42, 19.49], [-0.29, 3.78, 19.49], [2.3, 5.84, 19.46], [-2.31, 6.37, 19.48], [-4.07, 8.13, 18.39]], "largest_force_eV_per_A": 0.077}, "run_times": ["structure search with the learned potential PET-MAD and D3 (140 atoms): 336 s on 16 vCPUs (AMD EPYC).", "r²SCAN+rVV10 relaxation of a slab in our DFT code, 10 runs (60 to 140 atoms): 76 to 4,404 s each on 16 vCPUs (AMD EPYC, Intel Xeon).", "r²SCAN+rVV10 single point of a slab in our DFT code, 3 runs (140 atoms): 377 to 2,052 s each on 60 vCPUs (AMD EPYC, Intel Xeon).", "r²SCAN+rVV10 single point of a slab in our DFT code, 4 runs (60 to 80 atoms): 60 to 218 s each on 16 vCPUs (AMD EPYC, Intel Xeon)."]}